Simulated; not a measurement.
{"formula": "TlTbTe2", "space_group": "R-3m", "property": "Seebeck coefficient against doping and temperature", "of": {"carriers": "electrons"}, "method": {"name": "Boltzmann equation at a constant relaxation time, on HSE06's bands without spin–orbit coupling, as our own script fitted them to its levels and r²SCAN's", "program": "Our DFT code and BoltzTraP2 26.3.1", "known_error": "In our tests on 16 doped crystals with gaps under 1 eV in r²SCAN, it missed 66 measured coefficients by 20 μV/K in the median, and nine in ten by under 70. Those tests were with spin–orbit coupling. Our checks add no k-points between the lines that a note describes, so a value can occasionally be off by several times what they show, above all where many bands cross near an edge, as in a supercell."}, "notes": ["Each mass is that of one parabolic band with as many electrons and the same conductivity or Seebeck coefficient. Those are of the electrons alone, and count the undoped crystal's own among them.", "While one sign of carrier conducts, the coefficient depends on how the relaxation time changes with energy, and not on its length. The second set of values has scattering in proportion to the density of states, which in doped crystals missed measurements by more, nearly always falling short, and sometimes had the wrong sign.", "The highest power factor is sought among the dopings of 10¹⁷ to 10²¹ per cm³ that give the coefficient the carriers' own sign, and leave the Fermi level within 0.5 eV of the gap.", "Doping only moves the Fermi level in the static crystal's bands, which is crude at 10²¹ per cm³. Phonon drag and polarons are left out, and whether the crystal can be so doped or so heated isn't calculated.", "The remaining notes are on the crystal's structure and ground state.", "Tb is calculated as trivalent, with its 4f electrons held in the core, so their moment and levels are left out. Its PAW file is pslibrary's, regenerated with an added f projector that was set by agreement with VASP.", "Without spin–orbit coupling, a narrow gap in r²SCAN+rVV10 of a compound of Sb, Te, Hg or Tl can be too wide as well as too narrow.", "With spin–orbit coupling a gap in r²SCAN+rVV10 is usually too narrow, so it needn't be nearer the real one than the gap without.", "The ground state's values with spin–orbit coupling are our DFT code's without it, plus the changes that VASP finds in r²SCAN, since our DFT code can't add it with our PAW files that hold 4f electrons in the core."], "caution": "Some of these results are doubtful; see the notes after them.", "structure": {"cell": {"a": 4.416, "c": 24.267}, "sites": [["Tl", "3a", 0, 0, 0], ["Tb", "3b", 0, 0, 0.5], ["Te", "6c", 0, 0, 0.2388]], "relaxed_in": "r²SCAN+rVV10", "starting_structure": "a calculated one from the Materials Project"}, "values": {"net_doping_per_cm3": [1e+18, 1e+19, 1e+20, 1e+21], "seebeck_coefficient_microvolt_per_K": {"300 K": [-598, -400, -208, -55], "600 K": [-675, -477, -281, -98], "900 K": [-606, -516, -320, -129]}, "seebeck_coefficient_with_scattering_by_density_of_states_microvolt_per_K": {"300 K": [-562, -364, -174, -48], "600 K": [-642, -448, -253, -85], "900 K": [266, -460, -296, -112]}, "seebeck_coefficient_by_axis_microvolt_per_K": {"a": {"300 K": [-599, -401, -209, -56], "600 K": [-677, -479, -282, -100], "900 K": [-652, -518, -322, -130]}, "c": {"300 K": [-576, -378, -181, -14], "600 K": [-629, -432, -233, -41], "900 K": [101, -448, -267, -79]}}, "conductivity_over_relaxation_time_1e18_per_ohm_m_s": {"300 K": [0.055, 0.54, 5.4, 48], "600 K": [0.051, 0.51, 5.1, 47], "900 K": [0.054, 0.48, 4.8, 44]}, "conductivity_over_relaxation_time_by_axis_1e18_per_ohm_m_s": {"a": {"300 K": [0.078, 0.78, 7.7, 71], "600 K": [0.074, 0.74, 7.3, 68], "900 K": [0.076, 0.7, 7.0, 65]}, "c": {"300 K": [0.008, 0.08, 0.76, 3.5], "600 K": [0.0057, 0.057, 0.54, 3.0], "900 K": [0.0098, 0.043, 0.41, 2.6]}}, "undoped_seebeck_coefficient_microvolt_per_K": {"600 K": 277, "900 K": 167}, "undoped_seebeck_coefficient_with_scattering_by_density_of_states_microvolt_per_K": {"600 K": 760, "900 K": 502}, "undoped_seebeck_coefficient_by_axis_microvolt_per_K": {"a": {"600 K": 27, "900 K": -16}, "c": {"600 K": 775, "900 K": 544}}, "undoped_conductivity_over_relaxation_time_1e18_per_ohm_m_s": {"600 K": 0.00088, "900 K": 0.031}, "undoped_conductivity_over_relaxation_time_by_axis_1e18_per_ohm_m_s": {"a": {"600 K": 0.00088, "900 K": 0.031}, "c": {"600 K": 0.00088, "900 K": 0.031}}, "undoped_carriers_of_each_sign_per_cm3": {"600 K": 4900000000000000.0, "900 K": 1.9e+17}, "fermi_level_above_the_conduction_band_bottom_eV": {"300 K": [-0.12, -0.06, 0.01, 0.15], "600 K": [-0.29, -0.17, -0.04, 0.14], "900 K": [-0.47, -0.3, -0.11, 0.13]}, "conductivity_mass_in_electron_masses": {"300 K": [0.52, 0.52, 0.52, 0.58], "600 K": [0.55, 0.55, 0.56, 0.6], "900 K": [0.58, 0.58, 0.59, 0.63]}, "seebeck_mass_in_electron_masses": {"300 K": [2.2, 2.2, 2.2, 1.9], "600 K": [2.0, 2.0, 2.0, 1.8], "900 K": [1.9, 1.9, 1.8, 1.7]}, "highest_power_factor_over_relaxation_time_1e10_W_per_m_K2_s": {"300 K": 26, "600 K": 55, "900 K": 80}, "doping_at_that_power_factor_per_cm3": {"300 K": 2e+20, "600 K": 4e+20, "900 K": 6e+20}, "seebeck_coefficient_at_that_power_factor_microvolt_per_K": {"300 K": -144, "600 K": -164, "900 K": -172}, "gap_of_these_bands_eV": 0.94}, "ground_state": {"method": "r²SCAN+rVV10", "program": "our DFT code", "energy_above_hull_meV_per_atom": 0, "magnetic_order_without_4f_moments": "none"}, "notes_on_the_results": {"notes": ["The bands are r²SCAN's, corrected by a fit to HSE06's own levels at 58 k-points. Near the edges the fit misses a point that is left out of it by about 2 meV, on average.", "The bands have a gap of 0.94 eV, against a gap of 0.75 eV in r²SCAN. The 4f electrons of Tb are held in the core. That leaves out their moments, which would scatter the carriers, and their levels, which may lie in the gap and trap them.", "Within 0.3 eV of their bottom, the conduction bands have minima at the zone-boundary point k = (0, 0.5, 1) (3 valleys). Here k is in the reciprocal axes of the conventional cell. Valleys with a barrier of under 15 meV between them count as one. Where two bands cross, the interpolation can make the crossing look like a valley.", "These bands leave out spin–orbit coupling, which our DFT code can't give with the PAW files that we made to hold 4f in the core. It would change the coefficient wherever it splits or moves a band's edge. In VASP's r²SCAN, the bands have a gap of 0.65 eV with it, and a gap of 0.77 eV without.", "The sums count the calculated bands' states within 1.2 eV of the band edges, with BoltzTraP2's limit on the Fermi function's argument (fd._FD_XMAX) set to 60. For the second set, our script finds the mean squared velocity at each energy in bins of 0.005 meV, on up to eight randomly shifted k-meshes.", "BoltzTraP2 interpolated the bands from 1,230 k-points that symmetry leaves distinct, and misses further points near the edges by about 1 meV. The crystal's lattice planes lie up to 8.1 Å apart, so each k-point near a band edge was put on a line of 16 across the zone, at right angles to those planes. As a check, the sums were repeated with lines of half as many, and with a Fourier series that is smoother from one line to the next, each time with other random shifts. That changes the given tables of Seebeck coefficients and conductivities by 3% or less, with a coefficient's size taken as at least 86 μV/K and at most 500.", "The undoped crystal's own electrons and holes change the coefficient by 10 μV/K or more up to 10¹⁸ per cm³ at 900 K, and the second set's often at heavier doping and lower temperature too. Those values hang on the gap, and on giving electrons and holes the same relaxation time.", "The undoped values hang on the gap, and the coefficient above all on the assumption that electrons and holes have the same relaxation time. At 600 K they hold only for a perfect crystal, since a real one's defects can outnumber so few carriers. At 300 K so few carriers cross the gap that they aren't given.", "The values without an axis are for grains of all orientations side by side. It can conduct under 5% as well along c as it does at best, so the coefficient there is of little use, and a few carriers of the other sign can set it.", "The remaining notes are on the crystal's structure and ground state.", "The ground state's band edges weren't searched for again with spin–orbit coupling, so its gap with that may be too wide."]}, "run_times": {"this_property": ["Our DFT code, r²SCAN single point, 2 runs (4 atoms): 6 s (75 k-points) and 10 s (338 k-points) on 4 vCPUs (Intel Xeon).", "Our DFT code, r²SCAN single point with band energies, 6 runs (4 atoms, 196 k-points): from 5 s (bands at 8 k-points) to 22 s (bands at 99 k-points) on 4 vCPUs (Intel Xeon), summing to 82 s.", "Gaussian-process model of a hybrid's correction to the bands, 3 runs: 2 s each on 4 vCPUs (AMD EPYC), summing to 6 s.", "Our DFT code, HSE06 single point with band energies, 2 runs (4 atoms, 50 k-points, light settings): 74 s (bands at 20 k-points) and 88 s (bands at 28 k-points) on 16 vCPUs.", "Our DFT code, r²SCAN single point with band energies, 4 runs (4 atoms, 196 k-points): from 14 s (bands at 211 k-points) to 16 s (bands at 212 k-points) on 16 vCPUs (Intel Xeon), summing to 61 s.", "BoltzTraP2, band interpolation and Boltzmann transport, 3 runs (4 atoms, 6 bands): from 18 s (626 irreducible k-points) to 28 s (1,230 irreducible k-points) on 4 vCPUs (Intel Xeon), summing to 69 s.", "BoltzTraP2, band interpolation and search for valleys (4 atoms, 6 bands, 390 irreducible k-points): 6 s on 4 vCPUs (Intel Xeon).", "Together these used 71 vCPU-minutes."]}}